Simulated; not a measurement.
{"formula": "SrTe2O6", "space_group": "P312", "property": "spin–orbit splittings at the band edges", "method": {"name": "r²SCAN with spin–orbit coupling", "program": "dft", "known_error": "In our tests on 11 semiconductors with no atom heavier than tellurium, r²SCAN's split-off energies were typically 5% under the measured ones (in Carrier and Wei, arXiv:cond-mat/0403409), while its gaps are usually too narrow, and its spin splittings have had only one test against measurement (Sakano et al., arXiv:1205.3005)."}, "notes": ["The bands, and so the gap, were made self-consistent with spin–orbit coupling, with no atom moved.", "Coordinates of k are in the reciprocal axes of the conventional cell.", "The remaining notes are on the crystal's structure and ground state.", "The gap in r²SCAN is typically 20 to 30% too narrow, by our tests."], "caution": "The crystal's structure or ground state is in some doubt; see the notes after the results.", "structure": {"cell": {"a": 5.53, "c": 5.237}, "sites": [["Sr", "1a", 0, 0, 0], ["Te", "1d", "1/3", "2/3", 0.5], ["Te", "1f", "2/3", "1/3", 0.5], ["O", "6l", 0.0334, 0.3884, 0.7085]], "relaxed_in": "r²SCAN", "starting_structure": "a calculated one from the Open Quantum Materials Database"}, "values": {"r²SCAN_gap_without_the_coupling_eV": 2.6, "r²SCAN_gap_with_the_coupling_eV": 2.53, "valence_top_at": "near k = (0.33, 0.33, 0.29)", "conduction_bottom_at": "A", "valence_spin_splitting_meV": 5, "conduction_spin_splitting_meV": 0, "conduction_spin_splitting_coefficient_α_eV_Å": 0.07}, "ground_state": {"method": "r²SCAN", "program": "dft", "energy_above_hull_meV_per_atom": 119, "magnetic_order": "none"}, "notes_on_the_results": {"notes": ["Without the coupling, neither edge is a threefold level that lies clear of the other bands, so no split-off energy is given.", "Spins at the valence edge: the band's two branches lie 5.4 meV apart. The edge is a valley away from the k-points at which time reversal makes them meet, so it has no linear coefficient.", "Spins at the conduction edge: the band's two branches lie within 1 meV of each other. Near A they part by 2αk, with a linear coefficient α of 0.07 eV Å across [0 0 1] and next to nothing along it. The spins point towards the point or away from it, in a radial pattern, one way where k lies along [0 0 1] and the other way where it lies across that. Their component along any one axis makes up at most 49% of their squared length, with each direction of k weighted by its splitting squared. Rashba's pattern makes up 0% of the spins' squared length, with the same weights.", "The remaining notes are on the crystal's structure and ground state.", "Another structure of this formula, one built by analogy with a form of BaTe₂O₆, in space group Cmcm, lies 58 meV per atom below the crystal."]}, "run_times": {"this_property": ["r²SCAN+SOC single point with band energies (9 atoms, 80 k-points, with a search for the band edges over many further k-points): 14 s on 16 vCPUs (AMD EPYC)."]}}